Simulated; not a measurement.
{"formula": "NaAg2NiCl6", "space_group": "P1", "property": "orbital make-up of the electronic states", "method": {"name": "r²SCAN+U (U = 2.4 eV on Ni), with Löwdin's projections of the states", "program": "our DFT code", "known_error": "In our tests on eleven compounds of Cr to Ni, VASP's U, which acts on other orbitals than our DFT code's, gave the d states 1 to 9 points more of the valence edge, in one made the lowest empty state another band's, and moved the d states' centre up by up to 0.4 eV and the anion's p down by up to 0.6 in the five where those were compared, while another choice of orbitals often changes a share by 10 to 60% of itself."}, "notes": ["Our DFT code projects the states on free atoms' orbitals, made orthogonal by Löwdin's method, and our own script averages over energy, so counts and shares are approximate.", "A shell's centre is the mean energy of the middle 80% of its filled states, over all its element's atoms, and its marks are the means around their 10% and 90% points. Its count includes its share of the bonds, so a formally empty shell has one too.", "Energies are from the valence-band top, and states are counted down to −12 eV, or −17 for Cl 3p. A shell may have gaps between its marks, so its centre is a mean and needn't be a level. Weight in a distant band can pull a mark far out, and the centre too.", "The U lowers the filled states of the shell that it acts on and raises the empty ones, so these figures depend on its size.", "The shares of the highest filled and the lowest empty state are means over any states that are degenerate with them. Those within 0.3 eV can differ, since a flatter band nearby can outweigh that state.", "The rest of the states lies in shells that aren't named, such as most elements' outer s, or in no orbital, as between the atoms. Most metals' empty p shells aren't projected on, so their neighbours' counts and shares take in part of that weight.", "The remaining notes are on the crystal's structure and ground state.", "In our tests on five chlorides and bromides, the gap in r²SCAN with a U was up to 1.5 eV too narrow.", "r²SCAN+U can choose the wrong magnetic order, or give one to a crystal that really has none."], "caution": "The crystal's structure or ground state is in some doubt; see the notes after the results.", "structure": {"cell": {"a": 6.46, "b": 6.47, "c": 7.028, "alpha": 63.62, "beta": 64.89, "gamma": 62.3}, "sites": [["Na", "1a", 0, 0, 0], ["Ag", "1a", 0.1856, 0.187, 0.437], ["Ag", "1a", 0.694, 0.7074, 0.894], ["Ni", "1a", 0.5099, 0.5152, 0.4646], ["Cl", "1a", 0.1344, 0.7666, 0.6738], ["Cl", "1a", 0.3022, 0.5674, 0.2175], ["Cl", "1a", 0.4073, 0.1429, 0.6874], ["Cl", "1a", 0.5898, 0.8846, 0.2072], ["Cl", "1a", 0.7387, 0.4281, 0.7017], ["Cl", "1a", 0.8891, 0.2974, 0.2325]], "relaxed_in": "r²SCAN+U (U = 2.4 eV on Ni)", "starting_structure": "a calculated one from the Alexandria database"}, "values": {"filled_shells": {"Ag 4d": {"electrons_per_atom": 9.7, "centre_eV": -2.7, "lower_mark_eV": -4.4, "upper_mark_eV": -0.9}, "Ni 3d": {"electrons_per_atom": 8.3, "centre_eV": -3.94, "lower_mark_eV": -5.8, "upper_mark_eV": -2.2}, "Cl 3p": {"electrons_per_atom": 5.6, "centre_eV": -2.75, "lower_mark_eV": -4.7, "upper_mark_eV": -1.0}}, "shares_within_0.3_eV_of_the_valence_band_top_percent": {"Cl 3p": 58, "Ag 4d": 39, "Ni 3d": 1, "the rest": 2}, "shares_within_0.3_eV_of_the_conduction_band_bottom_percent": {"Cl 3p": 58, "Ag 4d": 40, "Ni 3d": 1, "the rest": 2}, "shares_of_the_highest_filled_state_percent": {"Cl 3p": 58, "Ag 4d": 40, "Ni 3d": 1, "the rest": 2}, "shares_of_the_lowest_empty_state_percent": {"Cl 3p": 57, "Ag 4d": 40, "the rest": 2}}, "ground_state": {"method": "r²SCAN+U", "program": "our DFT code", "energy_above_hull_meV_per_atom": 40, "magnetic_order": "antiferromagnetic"}, "notes_on_the_results": {"notes": ["The remaining notes are on the crystal's structure and ground state.", "The electrons with a U may settle in several states, and this is the lowest that a search found in this cell."]}, "run_times": {"this_property": ["Our DFT code, r²SCAN+U single point with density of states (20 atoms, 90 k-points, 500-point k-mesh for the density of states, spin-polarised): 5.4 min on 16 vCPUs (Intel Xeon)."]}}